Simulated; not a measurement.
{"step": "CH3CH2C(O)CCHCCHCH* → CH3CH2C(O)CCHC* + C2H2*", "face": "Mo(110)", "about": "Part of a network of reactions for the thermal atomic layer deposition of Mo on itself. The slab was cut from the crystal at rev-vdW-DF2's lattice (a = 3.149 Å), and is 6.7 Å thick, with its lowest 50% of atoms held. In rev-vdW-DF2's tests of this slab with Cl, CO and an adatom, a finer k-mesh than the energies' moved an energy of adsorption by up to 0.03 eV (1.5%), a wider cell (where the site was the same) by 0.02 eV (0.8%), and more held layers by 0.02 eV (0.9%), where the percentages are of those energies' mean size. ", "method": "Plane-wave PAW DFT in our DFT code. rev-vdW-DF2 made the structures and vibrations, from starts that learned potentials proposed, and r²SCAN+rVV10, optB88-vdW and RPBE are single points on those structures. optB88-vdW is close kin to rev-vdW-DF2, so their agreement shows little, and RPBE has no dispersion, so it binds large fragments too weakly. A star marks what is adsorbed. Each fragment is alone in its cell on a clean face, where a film that grows is crowded and rough. Energies are electronic, with no zero-point energy unless they say so. The slab is Mo64, with its lowest 32 atoms held, in a cell of 1.12 nm² by 25 Å, with a dipole correction. Its k-mesh is 2×2 shifted for structures and 3×3 for energies, which are extrapolated from a Gaussian smearing of 0.2 eV. Each energy had a search for lower electronic states. rev-vdW-DF2's also tested for a magnet, and the other methods have spin only where it found one. Wavenumbers are with the slab held still, so by the reduced mass the stretch of a bond to one of its atoms is too low, by up to about half where that atom is much the lighter. Reactants and products are each at their lowest found, and apart, from runs that aren't among those timed here. Atoms count as bonded within 1.22 times the sum of their covalent radii plus 0.1 Å, and hollows of different stacking aren't told apart.", "search": "The learned potential PET-MAD began 18 scans and 40 guesses with the bonds half made, and refined the lowest, which it also tried at 24 other places. Another learned potential climbed from 32 copies of the lowest tops. DFT tried 3 of the lowest paths, and a lower one may exist. Moves between sites and conformers are taken to be faster than the step. One calculator jumped between all these structures, which is the likely cause of any warning on its trajectory's energy.", "known_errors": ["Against 15 barriers of small molecules on Ru, Rh, Ir and NiAl, derived from measurements (three are those of functionals that match molecular beams, one of them RPBE), the mean absolute error was 0.41 eV (46% of the mean size) in rev-vdW-DF2, 0.50 (55%) in r²SCAN+rVV10, 0.35 (39%) in optB88-vdW and 0.16 (18%) in RPBE. On average rev-vdW-DF2 put the 7 from the gas 0.56 eV (77%) too low, the 5 splittings on the surface 0.29 eV (31%) too low and the 3 recombinations 0.28 eV (22%) too high. In rev-vdW-DF2, 29 differences between them of over 0.2 eV (0.87 on average) were 58% off, and 86% had the right sign. So rev-vdW-DF2 missed our pass mark (0.2 eV and 25%, with differences under 50% off and 85% right in sign). RPBE met it. Trends between faces are barely tested. No measured case had a halogen, a precursor or a large ligand, or was on Mo or a silicide.", "A random 162 steps were searched again on PET-MAD alone, about three times as hard and from another seed. In rev-vdW-DF2 its top was over 0.1 eV lower (about 14% of a typical barrier) in 24, and that much higher in 11. Only 10 of the lower ones were converged saddles that lead to the products, and those were at most 0.5 eV lower.", "As a test of the program alone, VASP made r²SCAN+rVV10 single points on the same structures for 1099 steps of smaller fragments without spin. Its barriers differed from our DFT code's by a mean 0.004 eV (0.6% of their mean size), and by at most 0.03."], "outcome": "The top is a saddle that was converged on DFT's forces, with a negative curvature along its mode. DFT relaxations from its two sides gave the structures before and after it. Those could stop at 0.05 eV/Å, so either may be a shelf and no true minimum.", "top_above_the_reactants_eV": {"rev-vdW-DF2": 0.6, "r²SCAN+rVV10": 0.61, "optB88-vdW": 0.63, "RPBE": 0.7, "range": "0.10 eV, 16% of their mean size (0.03 eV without RPBE)"}, "reaction_energy_eV": {"rev-vdW-DF2": -0.58, "r²SCAN+rVV10": -0.66, "optB88-vdW": -0.58, "RPBE": -0.59, "range": "0.08 eV, 13% of their mean size (0.08 eV without RPBE)", "signs": "agree"}, "rates": {"about": "By transition-state theory, at kT/h over the highest in free energy of the top and the two sides, with no tunnelling, diffusion or count of equivalent paths. Where two fragments meet, a constant is per site, and is to be multiplied by both coverages. The adsorbate's atoms vibrate harmonically on a rigid slab, with imaginary modes and those under 50 cm⁻¹ raised to that, which understates the entropy of what is loosely bound.", "°C": [200, 300, 400], "forward": {"rev-vdW-DF2_zero_point_change_to_the_top_eV": -0.06, "rev-vdW-DF2_prefactor_over_the_top_at_300_°C_per_s": "7.9e+12", "log10_rate_constant_per_s": {"rev-vdW-DF2": [7.1, 8.2, 8.9], "r²SCAN+rVV10": [7.0, 8.1, 8.9], "optB88-vdW": [6.8, 7.9, 8.7], "RPBE": [6.0, 7.3, 8.2], "range": [1.1, 0.9, 0.7], "range_without_RPBE": [0.3, 0.3, 0.2]}}, "backward": {"rev-vdW-DF2_zero_point_change_to_the_top_eV": -0.01, "rev-vdW-DF2_prefactor_over_the_top_at_300_°C_per_s": "6.7e+12", "log10_rate_constant_per_s": {"rev-vdW-DF2": [0.4, 2.6, 4.1], "r²SCAN+rVV10": [-0.6, 1.8, 3.4], "optB88-vdW": [0.0, 2.3, 3.9], "RPBE": [-0.9, 1.5, 3.2], "range": [1.3, 1.1, 0.9], "range_without_RPBE": [1.0, 0.8, 0.7]}}}, "in_rev-vdW-DF2": {"apart": {"CH3CH2C(O)CCHCCHCH*": "C to 3 Mo (×3); C to 2 Mo (×2); C to 1 Mo; O to 2 Mo", "C2H2*": "C to 3 Mo (×2)", "CH3CH2C(O)CCHC*": "C to 3 Mo (×2); C to 2 Mo; C to 1 Mo; O to 2 Mo"}, "along_the_path": {"before": {"eV_against_the_top_on_the_structures_mesh": -0.64, "parting_C3–C5_Å": 1.46, "bonded": "C to 3 Mo (×3); C to 2 Mo (×2); C to 1 Mo; O to 2 Mo"}, "top": {"eV_against_the_top_on_the_structures_mesh": 0.0, "parting_C3–C5_Å": 2.04, "bonded": "C to 3 Mo (×5); C to 1 Mo; O to 2 Mo"}, "after": {"eV_against_the_top_on_the_structures_mesh": -0.09, "parting_C3–C5_Å": 2.41, "bonded": "C to 3 Mo (×5); C to 2 Mo; O to 2 Mo"}}, "at_the_top": {"bonds_to_the_slab_Å": {"C1–Mo(s)": [2.17, 2.23, 2.3], "C3–Mo(s)": [2.25, 2.28, 2.37], "C5–Mo(s)": [2.05, 2.16, 2.24], "C6–Mo(s)": [2.53, 2.58, 2.68], "C8–Mo(s)": [2.16, 2.28, 2.65], "C9–Mo(s)": [2.54], "O10–Mo(s)": [2.13, 2.19]}, "own_bonds_Å": {"C1–C3": 1.44, "C5–C6": 1.43, "C6–C8": 1.46, "C8–C9": 1.41, "C9–O10": 1.38, "C9–C11": 1.51, "C11–C14": 1.53}, "bader_charge_e": -2.96, "bader_charges_e": {"C1": -0.63, "C3": -0.46, "C5": -0.72, "C6": -0.15, "C8": -0.51, "C9": 0.39, "O10": -1.11, "C11": 0.06, "C14": 0.02}, "work_function_eV": {"clean": 4.84, "with_it": 4.12}, "d_band_centre_of_the_bonded_atoms_when_clean_eV": -0.21, "largest_move_of_a_slab_atom_Å": 0.25, "wavenumbers_cm-1": "219i 49 96 120 184 199 218 245 286 302 314 331 366 427 441 446 477 504 537 550 608 737 750 762 782 856 961 989 1032 1038 1073 1099 1143 1158 1175 1241 1260 1291 1352 1386 1404 1430 1441 2890 2906 2931 2931 2978 2984 2989 3019", "structure_Å": "C1 0.00 0.00 1.56; H2 -0.45 0.35 2.50; C3 1.16 -0.84 1.67; H4 1.56 -1.01 2.68; C5 0.91 -2.84 1.40; C6 2.05 -3.46 2.01; H7 2.57 -3.05 2.89; C8 2.08 -4.88 1.66; C9 3.06 -5.76 2.15; O10 2.94 -7.08 1.74; C11 3.85 -5.56 3.42; H12 3.16 -5.82 4.25; H13 4.09 -4.49 3.53; C14 5.12 -6.40 3.56; H15 4.90 -7.47 3.44; H16 5.57 -6.25 4.55; H17 5.86 -6.12 2.79; Mo(s) -0.42 -1.82 0.22; Mo(s) -1.31 0.76 0.00; Mo(s) 1.50 0.69 0.05; Mo(s) 2.43 -1.87 0.07; Mo(s) 0.54 -4.45 0.02; Mo(s) 3.45 -4.38 0.06; Mo(s) 1.46 -6.94 0.12; Mo(s) 4.27 -7.02 0.08"}}, "run_times": ["a search for a fragment's poses with the learned potential PET-MAD (81 atoms): 503 s on 16 vCPUs (AMD EPYC).", "a search for a step's saddles with the learned potential PET-MAD (81 atoms): 309 s on 16 vCPUs (AMD EPYC).", "rev-vdW-DF2 search for a saddle and its ends in our DFT code, with the learned potential PET-MAD choosing the steps, 2 runs (81 atoms): 346 to 513 s each on 16 vCPUs (AMD EPYC).", "rev-vdW-DF2 relaxation of a slab in our DFT code (64 atoms): 29 s on 16 vCPUs (AMD EPYC).", "rev-vdW-DF2 single point on a slab in our DFT code, with a search for lower electronic states, 3 runs (64 to 81 atoms): 20 to 310 s each on 16 vCPUs (AMD EPYC).", "r²SCAN+rVV10 single point on a slab in our DFT code, with a search for lower electronic states, 2 runs (64 to 81 atoms): 162 to 166 s each on 16 vCPUs (AMD EPYC).", "optB88-vdW single point on a slab in our DFT code, with a search for lower electronic states, 2 runs (64 to 81 atoms): 41 to 68 s each on 16 vCPUs (AMD EPYC).", "RPBE single point on a slab in our DFT code, with a search for lower electronic states, 2 runs (64 to 81 atoms): 45 to 56 s each on 16 vCPUs (AMD EPYC).", "searches for saddles and their ends with a learned potential, and not DFT (81 atoms): 38 s on one shared H100.", "rev-vdW-DF2 force constants of an adsorbate by finite differences in our DFT code, 3 runs (81 atoms): 667 to 678 s each on 16 vCPUs (AMD EPYC)."]}